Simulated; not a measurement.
{"formula": "Zr3Mn2Fe", "space_group": "P4/mmm", "property": "plasma frequency and Fermi velocity", "method": {"name": "r²SCAN", "program": "The DFT code and BoltzTraP2 26.3.1", "known_error": "In our tests on 28 metals, its plasma frequencies missed the measured ones by 13% in the median and were mostly too high, most of all in the magnets Fe and FeSn, at 1.7 and 2.6 times the measured."}, "notes": ["BoltzTraP2 interpolated the bands from 1125 irreducible k-points. The sums over the Fermi surface are at 300 K, without spin–orbit coupling. The plasma frequency is Drude's, unscreened. All electrons are taken to have one mean free path λ, which isn't calculated. Correlations that make electrons heavier are left out.", "These are the figures of the magnetic order that is given, and can change much with that order.", "The remaining notes are on the crystal's structure and ground state.", "r²SCAN puts the magnetic metals Cr, Fe and Co too low in energy beside many of their compounds, so one that has been made can seem unstable, most of all where that element is among its competing phases.", "r²SCAN can give a metal moments that are too large, or that the real one lacks, and can choose the wrong order.", "r²SCAN's large moments on Mn made several metals' volumes over 5% too large in our tests."], "structure": {"cell": {"a": 3.233, "c": 10.427}, "sites": [["Zr", "1a", 0, 0, 0], ["Zr", "2g", 0, 0, 0.3494], ["Mn", "2h", 0.5, 0.5, 0.1759], ["Fe", "1d", 0.5, 0.5, 0.5]], "relaxed_in": "r²SCAN", "starting_structure": "a guess, made by putting other elements into a known structure and scaling its cell"}, "values": {"plasma_frequency_eV": 4.78, "rms_fermi_velocity_1e5_m_per_s": 4.09, "resistivity_times_mean_free_path_1e-16_ohm_m2": 9.47, "lowest_plasma_frequency_eV": 3.77, "highest_plasma_frequency_eV": 5.21, "resistivity_times_mean_free_path_along_best_axis_1e-16_ohm_m2": 8.03, "resistivity_times_mean_free_path_along_worst_axis_1e-16_ohm_m2": 14.8, "spin_polarisation_of_current_percent": 13}, "ground_state": {"method": "r²SCAN", "program": "dft", "energy_above_hull_meV_per_atom": 119, "magnetic_order": "ferrimagnetic"}, "notes_on_the_results": {"notes": ["The plasma frequency is 5.21 eV in the ab plane and 3.77 along c, with a root mean square of 4.78.", "The resistivity times λ is 8.03 × 10⁻¹⁶ Ω m² in the ab plane and 14.8 along c, with a harmonic mean of 9.47.", "The mean plasma frequency is 3.59 eV for the majority spin and 3.15 eV for the minority spin, which add in squares. In these sums the two spins have 0.35 and 0.60 states per eV and atom, with root-mean-square velocities of 5.04 and 3.40 × 10⁵ m/s. With one relaxation time, the current's spin polarisation is 13%, in favour of the majority spin."]}, "run_times": {"this_property": ["r²SCAN single point with band energies, 8 runs (6 atoms, 968 k-points, spin-polarised): from 12 s (bands at 192 k-points) to 23 s (bands at 320 k-points) on 16 vCPUs (AMD EPYC), summing to 2.4 min.", "BoltzTraP2, band interpolation and Boltzmann transport, 4 runs (6 atoms, 15 bands): from 13 s (84 irreducible k-points) to 21 s (1,125 irreducible k-points) on 4 vCPUs (AMD EPYC), summing to 62 s.", "Together these used 43 vCPU-minutes."]}}